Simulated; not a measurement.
{"formula": "GeSi", "crystal": "ordered SiGe", "space_group": "F-43m", "property": "how much a point defect lowers the lattice thermal conductivity", "of": {"defect": "Na on Si's site", "site": "4c (0.25, 0.25, 0.25)", "charge": 1, "unpaired_electrons": 0, "masses_amu": {"Na": 23.0, "Si": 28.1}, "1e20_per_cm3_as_percent_of_the_atoms": 0.21}, "method": {"programs": "VASP 6.6.1, with our own scripts for the relaxations and force constants", "steps": ["The defect's spin and starting structure were taken from a separate search of ours in VASP, among several structures.", "The aim was to relax it in r²SCAN in supercells of 64 and 216 sites, and in HSE06 and PBEsol in 64, in a uniform background charge, and to take its force constants from moving the nearby atoms by ±0.02 Å, for its scattering of phonons. The runs have a cutoff of 420 eV and one k-point, away from Γ, but for r²SCAN's relaxation in the small supercell, which has 4 symmetric ones."], "sites_in_the_supercells": {"small": 64, "large": 216}}, "no_result": "Relaxed in r²SCAN, in the small supercell, its highest filled level lies only 0.05 eV below the lowest empty one of that spin. Its vibrations would then mix those levels, which force constants don't describe.", "structure": {"host": {"cell_in_Å": {"r²SCAN": {"a": 5.553}, "HSE06": {"a": 5.546}, "PBEsol": {"a": 5.56}}, "sites_in_r²SCAN": [["Ge", "4a", 0.0, 0.0, 0.0], ["Si", "4c", 0.25, 0.25, 0.25]], "starting_structure": "a calculated one from the Materials Project"}}, "notes": ["VASP prints its BRMIX warning once in a charged cell's first, rough run, since that starts from neutral atoms' density. That one is harmless."], "run_times": ["r²SCAN relaxation in VASP, 2 runs (64 atoms): 589 to 1,207 s each on 32 vCPUs (AMD EPYC, Intel Xeon).", "r²SCAN relaxation in VASP (64 atoms): 211 s on 16 vCPUs (AMD EPYC)."]}